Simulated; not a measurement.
{"step": "HfH(NH)Cl* → Hf(NH)Cl* + H*", "face": "HfN(100)", "about": "Part of a network of reactions for the thermal atomic layer deposition of HfN on itself. The slab was cut from the crystal at rev-vdW-DF2's lattice (a = 4.529 Å), and is 6.9 Å thick, with its lowest 50% of atoms held and Hf and N outermost. In rev-vdW-DF2 it had the lowest surface energy of 6 endings with the film's own formula, of 6 low-index faces that aren't polar, each in its smallest cell. In rev-vdW-DF2's tests of this slab with Cl, CO and an adatom, a finer k-mesh than the energies' moved an energy of adsorption by up to 0.02 eV (1.1%), a wider cell (where the site was the same) by 0.01 eV (0.6%), and more held layers by 0.07 eV (3.0%), where the percentages are of those energies' mean size. Its low work function can bring the program's warning of density in the vacuum, but 7.5 Å more vacuum moved the energies of NH₃, NH₂ and Br by at most 0.001 eV (0.1% of their binding). Vibrations are taken on a rigid slab, so by the reduced mass the stretch of a bond to one of its N, other than H's, can be a quarter or more too low.", "method": "Plane-wave PAW DFT in our DFT code. rev-vdW-DF2 made the structures and vibrations, from starts that learned potentials proposed, and r²SCAN+rVV10, optB88-vdW and RPBE are single points on those structures. optB88-vdW is close kin to rev-vdW-DF2, so their agreement shows little, and RPBE has no dispersion, so it binds large fragments too weakly. A star marks what is adsorbed. Each fragment is alone in its cell on a clean face, where a film that grows is crowded and rough. Energies are electronic, with no zero-point energy unless they say so. The slab is Hf40N40, with its lowest 40 atoms held, in a cell of 1.03 nm² by 25 Å, with a dipole correction. Its k-mesh is 2×2 shifted for structures and 3×3 for energies, which are extrapolated from a Gaussian smearing of 0.2 eV. Each energy had a search for lower electronic states. rev-vdW-DF2's also tested for a magnet, and the other methods have spin only where it found one. Wavenumbers are with the slab held still, so by the reduced mass the stretch of a bond to one of its atoms is too low, by up to about half where that atom is much the lighter. Reactants and products are each at their lowest found, and apart, from runs that aren't among those timed here. Atoms count as bonded within 1.22 times the sum of their covalent radii plus 0.1 Å, and hollows of different stacking aren't told apart.", "search": "The learned potential PET-MAD began 18 scans and 40 guesses with the bonds half made, and refined the lowest, which it also tried at 24 other places. Another learned potential climbed from 32 copies of the lowest tops. DFT tried 1 of the lowest paths, and a lower one may exist. Moves between sites and conformers are taken to be faster than the step. One calculator jumped between all these structures, which is the likely cause of any warning on its trajectory's energy.", "known_errors": ["Against 15 barriers of small molecules on Ru, Rh, Ir and NiAl, derived from measurements (three are those of functionals that match molecular beams, one of them RPBE), the mean absolute error was 0.41 eV (46% of the mean size) in rev-vdW-DF2, 0.50 (55%) in r²SCAN+rVV10, 0.35 (39%) in optB88-vdW and 0.16 (18%) in RPBE. On average rev-vdW-DF2 put the 7 from the gas 0.56 eV (77%) too low, the 5 splittings on the surface 0.29 eV (31%) too low and the 3 recombinations 0.28 eV (22%) too high. In rev-vdW-DF2, 29 differences between them of over 0.2 eV (0.87 on average) were 58% off, and 86% had the right sign. So rev-vdW-DF2 missed our pass mark (0.2 eV and 25%, with differences under 50% off and 85% right in sign). RPBE met it. Trends between faces are barely tested. No measured case had a halogen, a precursor or a large ligand, or was on Mo or a silicide.", "In all 26 whole reactions that were checked against tabulated enthalpies (of metal halides, carbonyls and RuO₄), all four methods put the way from the gaseous precursor to the film too far uphill, by a mean 1.6 to 1.9 eV a molecule (47% to 57% of the mean size). Their spread doesn't show this error, and how it's shared among the steps is unknown.", "A random 162 steps were searched again on PET-MAD alone, about three times as hard and from another seed. In rev-vdW-DF2 its top was over 0.1 eV lower (about 14% of a typical barrier) in 24, and that much higher in 11. Only 10 of the lower ones were converged saddles that lead to the products, and those were at most 0.5 eV lower.", "As a test of the program alone, VASP made r²SCAN+rVV10 single points on the same structures for 1099 steps of smaller fragments without spin. Its barriers differed from our DFT code's by a mean 0.004 eV (0.6% of their mean size), and by at most 0.03."], "outcome": "The top is a saddle that was converged on DFT's forces, with a negative curvature along its mode. DFT relaxations from its two sides gave the structures before and after it. Those could stop at 0.05 eV/Å, so either may be a shelf and no true minimum.", "top_above_the_reactants_eV": {"rev-vdW-DF2": 0.92, "r²SCAN+rVV10": 0.91, "optB88-vdW": 0.88, "RPBE": 0.9, "range": "0.04 eV, 4% of their mean size (0.04 eV without RPBE)"}, "reaction_energy_eV": {"rev-vdW-DF2": 0.48, "r²SCAN+rVV10": 0.4, "optB88-vdW": 0.41, "RPBE": 0.37, "range": "0.11 eV, 27% of their mean size (0.08 eV without RPBE)", "signs": "agree"}, "rates": {"about": "By transition-state theory, at kT/h over the highest in free energy of the top and the two sides, with no tunnelling, diffusion or count of equivalent paths. Where two fragments meet, a constant is per site, and is to be multiplied by both coverages. The adsorbate's atoms vibrate harmonically on a rigid slab, with imaginary modes and those under 50 cm⁻¹ raised to that, which understates the entropy of what is loosely bound.", "°C": [200, 300, 400], "forward": {"rev-vdW-DF2_zero_point_change_to_the_top_eV": -0.07, "rev-vdW-DF2_prefactor_over_the_top_at_300_°C_per_s": "1.2e+13", "log10_rate_constant_per_s": {"rev-vdW-DF2": [4.0, 5.7, 6.8], "r²SCAN+rVV10": [4.1, 5.7, 6.9], "optB88-vdW": [4.4, 6.0, 7.1], "RPBE": [4.2, 5.8, 6.9], "range": [0.4, 0.3, 0.3], "range_without_RPBE": [0.4, 0.3, 0.3]}}, "backward": {"rev-vdW-DF2_zero_point_change_to_the_top_eV": -0.02, "rev-vdW-DF2_prefactor_over_the_top_at_300_°C_per_s": "6.2e+12", "log10_rate_constant_per_s": {"rev-vdW-DF2": [8.4, 9.2, 9.7], "r²SCAN+rVV10": [7.5, 8.5, 9.1], "optB88-vdW": [8.0, 8.9, 9.5], "RPBE": [7.4, 8.3, 9.0], "range": [1.0, 0.9, 0.7], "range_without_RPBE": [0.9, 0.7, 0.6]}}}, "in_rev-vdW-DF2": {"apart": {"HfH(NH)Cl*": "Hf to 4 Hf and 1 N; Cl to 1 Hf; H to 1 Hf; N to 1 Hf", "Hf(NH)Cl*": "Hf to 4 Hf and 1 N; Cl to 1 Hf; N to 1 Hf", "H*": "H to 1 Hf"}, "along_the_path": {"before": {"eV_against_the_top_on_the_structures_mesh": -0.89, "parting_Hf1–H3_Å": 1.96, "bonded": "Hf to 4 Hf and 1 N; Cl to 1 Hf; H to 1 Hf; N to 1 Hf"}, "top": {"eV_against_the_top_on_the_structures_mesh": 0.0, "parting_Hf1–H3_Å": 3.36, "bonded": "Hf to 4 Hf and 1 N; Cl to 1 Hf; H to 1 Hf; N to 1 Hf"}, "after": {"eV_against_the_top_on_the_structures_mesh": -0.09, "parting_Hf1–H3_Å": 3.87, "bonded": "Hf to 4 Hf and 1 N; Cl to 1 Hf; H to 2 Hf; N to 1 Hf"}}, "at_the_top": {"bonds_to_the_slab_Å": {"Hf1–N(s)": [2.06], "Hf1–Hf(s)": [3.05, 3.09, 3.17, 3.2], "Cl2–Hf(s)": [2.68], "H3–Hf(s)": [1.98], "N4–Hf(s)": [2.13]}, "own_bonds_Å": {"Hf1–Cl2": 2.53, "Hf1–N4": 1.98, "N4–H5": 1.02}, "bader_charge_e": -1.05, "bader_charges_e": {"Hf1": 1.37, "Cl2": -0.74, "H3": -0.55, "N4": -1.48, "H5": 0.35}, "work_function_eV": {"clean": 2.87, "with_it": 3.5}, "d_band_centre_of_the_bonded_atoms_when_clean_eV": 1.44, "largest_move_of_a_slab_atom_Å": 0.25, "wavenumbers_cm-1": "366i 64 85 88 151 155 165 267 416 424 581 641 719 1243 3438", "structure_Å": "Hf1 0.00 0.00 2.08; Cl2 2.23 -1.06 2.63; H3 2.25 2.47 1.70; N4 -1.73 0.96 2.21; H5 -2.38 1.34 2.90; Hf(s) -2.03 1.14 0.10; Hf(s) -1.00 -2.02 -0.03; Hf(s) 1.17 2.19 0.06; Hf(s) 2.14 -0.97 -0.05; N(s) 0.05 0.10 0.02"}}, "run_times": ["a search for a fragment's poses with the learned potential PET-MAD (85 atoms): 454 s on 16 vCPUs (Intel Xeon).", "a search for a step's saddles with the learned potential PET-MAD (85 atoms): 626 s on 16 vCPUs (AMD EPYC).", "rev-vdW-DF2 search for a saddle and its ends in our DFT code, with the learned potential PET-MAD choosing the steps (85 atoms): 1,040 s on 16 vCPUs (Intel Xeon).", "rev-vdW-DF2 relaxation of a slab in our DFT code (80 atoms): 41 s on 16 vCPUs (AMD EPYC).", "rev-vdW-DF2 single point on a slab in our DFT code, with a search for lower electronic states, 3 runs (80 to 85 atoms): 50 to 641 s each on 16 vCPUs (AMD EPYC, Intel Xeon).", "r²SCAN+rVV10 single point on a slab in our DFT code, with a search for lower electronic states, 2 runs (80 to 85 atoms): 185 to 279 s each on 16 vCPUs (AMD EPYC, Intel Xeon).", "optB88-vdW single point on a slab in our DFT code, with a search for lower electronic states, 2 runs (80 to 85 atoms): 68 to 236 s each on 16 vCPUs (AMD EPYC, Intel Xeon).", "RPBE single point on a slab in our DFT code, with a search for lower electronic states, 2 runs (80 to 85 atoms): 60 to 72 s each on 16 vCPUs (AMD EPYC).", "searches for saddles and their ends with a learned potential, and not DFT (85 atoms): 8 s on one shared H100.", "rev-vdW-DF2 force constants of an adsorbate by finite differences in our DFT code (85 atoms): 652 s on 16 vCPUs (Intel Xeon)."]}